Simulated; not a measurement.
{"property": "core-level binding energies and their shifts (XPS)", "surface": "bare Cu(111)", "species": "Zr(NEtMe)4 (tetrakis(ethylmethylamido)zirconium), adsorbed whole. Its Zr is bonded to 1 Cu of the surface; 2 of its N are each bonded to 1 Cu of the surface.", "structure_from": "r²SCAN+rVV10 in our DFT code relaxed it, after a search with a learned potential. It's the lowest structure found in which the adsorbate stays whole, and its reactions, which may lead lower, weren't searched for. In that functional it lies at -2.05 eV from the clean slab and the free adsorbate.", "series": ["Core levels after adsorption of compounds of Zr on bare Cu(111), changing the ligands", "Core levels after adsorption of the compounds M(NEtMe)4 on bare Cu(111), changing the central atom M", "Core levels after adsorption of Zr(NEtMe)4 on the close-packed faces of bare metals, changing the metal", "Core levels after adsorption of Zr(NEtMe)4 on the metals, nitrides and oxides that meet in selective deposition, changing the surface"], "slab": "The slab was cut from the bulk crystal, with 4 atomic layers. The lowest 2 are held at the bulk's places. Its pattern was then repeated in a wider cell. Here its cell has 108 Cu, Zr, 12 C, 4 N and 32 H in all, on 1.48 nm², which makes 0.67 of the added species per nm².", "definition": "A binding energy is the energy that takes one electron out of that atom's core shell, with the other electrons relaxed and the nuclei held, as in the main line of an X-ray photoelectron spectrum (XPS). It counts from the Fermi level. For a shift from a gas, the clean face's work function is added. A shift is this line less the other, so that a positive one is a higher binding energy. Its initial-state part is the change in the depth of the shell's Kohn–Sham level without a hole, and its final-state part is the rest, which is negative where the hole is better screened. Satellites, multiplets and vibrations are left out.", "method": "Plane-wave PAW DFT in VASP 6.6.1, in r²SCAN, RPBE and PBEsol, all on that one structure, with a cutoff of 450 eV, real-space projectors, Gaussian smearing of 0.15 eV, a shifted 3×3 mesh, and the Coulomb kernel cut off across the vacuum. The PAW files are Cu, Zr_sv, C, N_GW and H. Each energy is the difference of two self-consistent total energies, with and without the hole (ΔSCF). The hole is spherical and has no spin, and the rest of the core is frozen. The runs have no spin. The electron goes to the Fermi level. Our own classical correction, for a charge and its mirror image with the calculated dipole, takes out the repulsion of the hole's periodic images. Charges are Bader's, from critic2, and count the hole's own. They're only a rough guide to a shift, since a hole makes its atom's basin swell, and the border between two atoms of one element moves easily. So a species' gain of Bader electrons overstates what the hole draws from the slab, most of all where its atom is bonded to the surface. A bond here is a distance within about 0.4 Å of the sum of two covalent radii.", "scale": "The calculation gives only differences, so each functional is made to match one measured line of each element, which no shift depends on: Zr 3d5/2 at 178.8 eV from the Fermi level in zirconium (as given by the X-Ray Data Booklet); N 1s at 405.52 eV in NH3 gas (as given by Jana and Herbert, 2023); C 1s at 290.84 eV in CH4 gas (as given by Wang and Chong, 2025); Cu 2p3/2 at 932.7 eV from the Fermi level in copper (as given by the X-Ray Data Booklet).", "known_errors": "Our lab check was on faces of metals, clean and with atoms or small molecules. r²SCAN missed 19 measured shifts of the substrate's own top atoms by 0.07 eV on average, or 20% of their mean size (RPBE by 0.06 eV and PBEsol by 0.06 eV), and by 0.1 at most, and had the right sign in 15 of the 15 of 0.2 eV or more. It missed 34 binding energies by 0.20 eV on average, or 0.05% (RPBE by 0.26 eV and PBEsol by 0.27 eV), and by 0.7 at most. In a change of those from one species or surface to another it missed by 0.29 eV, or 23% of the changes' mean size. That met our own marks. It had no case like this one, with such a species on this sort of substrate, so these values' errors may be larger. A transition metal's own line in a compound is less sure: r²SCAN missed 6 measured shifts of Ti, Cr, Fe and Co between gases by 0.45 eV on average, or 18% (HSE06 by 0.30 eV). The scale of Zr is set in a metallic crystal, and carries over to other materials less well. On such scales r²SCAN's binding energies of gases were off from measurements by -0.1 to +0.1 eV for Sn, -1.2 to -0.3 eV for Ti, -1.1 to -0.3 eV for Cr, +0.3 to +0.4 eV for Fe and +0.2 to +0.9 eV for Co (at most 0.3%), and no other element was tested. A distance between such a line and another element's has that error too, and shifts between like compounds should be surer. On the molecules by which we chose the PAW files, r²SCAN's shifts differed on average from those of all-electron PySCF, whose whole core relaxes, by 0.05 eV for Zr (2%; 4 molecules; 0.05 eV in the final-state part alone), 0.04 eV for N (1%; 8 molecules; 0.02 eV in the final-state part alone), 0.05 eV for C (1%; 10 molecules; 0.03 eV in the final-state part alone) and 0.09 eV for Cu (16%; 3 molecules; 0.10 eV in the final-state part alone). In tests on Al, Cu or Ru, a line moved by 0.02 eV on average and 0.07 at most with the holes twice as far apart, at the same coverage (6 holes, in PBEsol); by 0.01 eV on average and 0.02 at most with a finer k-mesh (6 holes, in PBEsol); by 0.04 eV on average and 0.14 at most with a cutoff of 600 eV and exact projectors (6 holes, in r²SCAN). At the top of a tall species the holes' distance moved one by 0.11 eV. No thicker slab of a metal was tested. No shift of a surface species from a free molecule was checked against measurements, and such a one also has the error of the face's vacuum level. The lines are for this coverage, and include the field of the species in the other cells. In three PBEsol tests outside metals, a quarter of the coverage moved a line by 0.14 to 0.37 eV, or 14 to 27% of the species' change to the vacuum level. A line also depends on its structure: bonds 0.02 Å shorter moved one molecule's Hf 4f by 0.22 eV.", "substrate": {"about": "Its own lines are of a hole in a supercell of 64 atoms of the bulk crystal, at the slab's calculated lattice. The scales' crystals have lattices of their own, so even a pure metal's line can differ a little from the one that sets its scale.", "binding_energy_eV": {"Cu 2p3/2": {"r²SCAN": 932.8, "RPBE": 932.81, "PBEsol": 932.81}}, "clean_face's_work_function_eV": {"r²SCAN": 4.85, "RPBE": 4.61, "PBEsol": 4.92}, "work_function_with_the_species_in_r²SCAN_eV": 3.56}, "lines": [{"line": "Zr 3d5/2", "atom": "Zr1", "which_is": "Zr in Zr(NEtMe)4, bonded to 4 N, and to Cu of the surface", "atoms_like_it_with_itself": 1, "bond_lengths_ang": {"N": [2.06, 2.08, 2.15, 2.18], "surface Cu": [3.08]}, "height_over_the_clean_face's_outermost_heavy_atom_ang": 2.9, "binding_energy_eV": {"r²SCAN": 180.52, "RPBE": 180.38, "PBEsol": 180.21}, "shifts": [{"from": "free Zr(NEtMe)4's Zr bonded to 4 N", "eV": {"r²SCAN": 0.22, "RPBE": 0.04, "PBEsol": 0.27}, "initial-state_part_in_r²SCAN_eV": 2.1, "final-state_part_in_r²SCAN_eV": -1.88}], "in_r²SCAN": {"bader_charge_without_and_with_the_hole_e": [2.28, 2.09], "species'_gain_of_bader_electrons_with_the_hole": 0.75, "correction_for_the_hole's_images_already_included_eV": -0.02}}, {"line": "N 1s", "atom": "N2", "which_is": "N in Zr(NEtMe)4, bonded to 2 C and Zr, and to Cu of the surface", "atoms_like_it_with_itself": 2, "bond_lengths_ang": {"C": [1.46, 1.47], "Zr": [2.15], "surface Cu": [2.25]}, "height_over_the_clean_face's_outermost_heavy_atom_ang": 2.5, "binding_energy_eV": {"r²SCAN": 398.05, "RPBE": 398.1, "PBEsol": 398.2}, "shifts": [{"from": "free Zr(NEtMe)4's N bonded to 2 C and Zr", "eV": {"r²SCAN": 0.25, "RPBE": 0.1, "PBEsol": 0.28}, "initial-state_part_in_r²SCAN_eV": 2.32, "final-state_part_in_r²SCAN_eV": -2.07}], "in_r²SCAN": {"bader_charge_without_and_with_the_hole_e": [-1.25, -1.21], "species'_gain_of_bader_electrons_with_the_hole": 0.5, "correction_for_the_hole's_images_already_included_eV": -0.02}}, {"line": "C 1s", "atom": "C3", "which_is": "C in Zr(NEtMe)4, bonded to 2 H, N and C", "atoms_like_it_with_itself": 4, "bond_lengths_ang": {"H": [1.1, 1.11], "N": [1.45], "C": [1.51]}, "height_over_the_clean_face's_outermost_heavy_atom_ang": 3.3, "binding_energy_eV": {"r²SCAN": 285.58, "RPBE": 285.59, "PBEsol": 285.53}, "shifts": [{"from": "free Zr(NEtMe)4's C bonded to 2 H, N and C", "eV": {"r²SCAN": -0.34, "RPBE": -0.49, "PBEsol": -0.34}, "initial-state_part_in_r²SCAN_eV": 1.45, "final-state_part_in_r²SCAN_eV": -1.79}], "in_r²SCAN": {"bader_charge_without_and_with_the_hole_e": [0.39, -0.74], "species'_gain_of_bader_electrons_with_the_hole": 0.43, "range_of_the_like_atoms'_initial-state_shifts_from_this_one_eV": [-0.12, 0.25], "correction_for_the_hole's_images_already_included_eV": -0.04}}, {"line": "N 1s", "atom": "N4", "which_is": "N in Zr(NEtMe)4, bonded to 2 C and Zr", "atoms_like_it_with_itself": 1, "bond_lengths_ang": {"C": [1.45, 1.46], "Zr": [2.08]}, "height_over_the_clean_face's_outermost_heavy_atom_ang": 5.0, "doubt": "With a hole in every cell the work function is under 2 eV, so the species probably draws too many electrons. In one such test, putting the holes twice as far apart cut those by 30%, and the line by 0.11 eV. The hole draws much of an electron from the slab, although it lies over 4 Å above the surface. That state may be weak in a spectrum, whose main line would then lie higher.", "binding_energy_eV": {"r²SCAN": 397.84, "RPBE": 397.87, "PBEsol": 397.97}, "shifts": [{"from": "free Zr(NEtMe)4's N bonded to 2 C and Zr", "eV": {"r²SCAN": 0.04, "RPBE": -0.11, "PBEsol": 0.06}, "initial-state_part_in_r²SCAN_eV": 1.52, "final-state_part_in_r²SCAN_eV": -1.48}], "in_r²SCAN": {"bader_charge_without_and_with_the_hole_e": [-1.26, -1.19], "species'_gain_of_bader_electrons_with_the_hole": 0.53, "correction_for_the_hole's_images_already_included_eV": -0.16}}, {"line": "N 1s", "atom": "N5", "which_is": "N in Zr(NEtMe)4, bonded to 2 C and Zr", "atoms_like_it_with_itself": 1, "bond_lengths_ang": {"C": [1.45, 1.45], "Zr": [2.06]}, "height_over_the_clean_face's_outermost_heavy_atom_ang": 3.0, "binding_energy_eV": {"r²SCAN": 397.82, "RPBE": 397.86, "PBEsol": 397.96}, "shifts": [{"from": "free Zr(NEtMe)4's N bonded to 2 C and Zr", "eV": {"r²SCAN": 0.05, "RPBE": -0.09, "PBEsol": 0.07}, "initial-state_part_in_r²SCAN_eV": 1.98, "final-state_part_in_r²SCAN_eV": -1.93}], "in_r²SCAN": {"bader_charge_without_and_with_the_hole_e": [-1.28, -1.21], "species'_gain_of_bader_electrons_with_the_hole": 0.48, "correction_for_the_hole's_images_already_included_eV": -0.03}}, {"line": "C 1s", "atom": "C6", "which_is": "C in Zr(NEtMe)4, bonded to 3 H and N", "atoms_like_it_with_itself": 4, "bond_lengths_ang": {"H": [1.09, 1.1, 1.1], "N": [1.46]}, "height_over_the_clean_face's_outermost_heavy_atom_ang": 2.8, "binding_energy_eV": {"r²SCAN": 285.31, "RPBE": 285.29, "PBEsol": 285.21}, "shifts": [{"from": "free Zr(NEtMe)4's C bonded to 3 H and N (the mean of 4 such atoms, at 290.77 eV in r²SCAN, which lie from 290.72 to 290.89)", "eV": {"r²SCAN": -0.62, "RPBE": -0.78, "PBEsol": -0.61}, "initial-state_part_in_r²SCAN_eV": 1.42, "final-state_part_in_r²SCAN_eV": -2.04}], "in_r²SCAN": {"bader_charge_without_and_with_the_hole_e": [0.34, -0.81], "species'_gain_of_bader_electrons_with_the_hole": 0.45, "range_of_the_like_atoms'_initial-state_shifts_from_this_one_eV": [-0.13, 0.11], "correction_for_the_hole's_images_already_included_eV": -0.02}}, {"line": "C 1s", "atom": "C7", "which_is": "C in Zr(NEtMe)4, bonded to 3 H and C", "atoms_like_it_with_itself": 4, "bond_lengths_ang": {"H": [1.09, 1.09, 1.09], "C": [1.53]}, "height_over_the_clean_face's_outermost_heavy_atom_ang": 6.8, "doubt": "With a hole in every cell the work function is under 2 eV, so the species probably draws too many electrons. In one such test, putting the holes twice as far apart cut those by 30%, and the line by 0.11 eV. The hole draws much of an electron from the slab, although it lies over 4 Å above the surface. That state may be weak in a spectrum, whose main line would then lie higher.", "binding_energy_eV": {"r²SCAN": 285.71, "RPBE": 285.64, "PBEsol": 285.61}, "shifts": [{"from": "free Zr(NEtMe)4's C bonded to 3 H and C", "eV": {"r²SCAN": 0.47, "RPBE": 0.21, "PBEsol": 0.44}, "initial-state_part_in_r²SCAN_eV": 1.36, "final-state_part_in_r²SCAN_eV": -0.89}], "in_r²SCAN": {"bader_charge_without_and_with_the_hole_e": [0.01, -1.13], "species'_gain_of_bader_electrons_with_the_hole": 0.61, "range_of_the_like_atoms'_initial-state_shifts_from_this_one_eV": [-0.02, 0.13], "correction_for_the_hole's_images_already_included_eV": -0.16}}, {"line": "Cu 2p3/2", "atom": "Cu8", "which_is": "surface Cu bonded to 9 Cu, and to N of the species", "atoms_like_it_with_itself": 2, "bond_lengths_ang": {"Cu": "2.54 to 2.69", "species N": [2.25]}, "height_over_the_clean_face's_outermost_heavy_atom_ang": 0.3, "binding_energy_eV": {"r²SCAN": 932.56, "RPBE": 932.56, "PBEsol": 932.56}, "shifts": [{"from": "the substrate's own line", "eV": {"r²SCAN": -0.24, "RPBE": -0.25, "PBEsol": -0.25}, "initial-state_part_in_r²SCAN_eV": -0.2, "final-state_part_in_r²SCAN_eV": -0.04}], "in_r²SCAN": {"bader_charge_without_and_with_the_hole_e": [0.07, 0.56], "correction_for_the_hole's_images_already_included_eV": 0.0}}, {"line": "Cu 2p3/2", "atom": "Cu9", "which_is": "surface Cu bonded to 9 Cu, and to Zr of the species", "atoms_like_it_with_itself": 1, "bond_lengths_ang": {"Cu": "2.46 to 2.58", "species Zr": [3.08]}, "height_over_the_clean_face's_outermost_heavy_atom_ang": 0.1, "binding_energy_eV": {"r²SCAN": 932.64, "RPBE": 932.63, "PBEsol": 932.61}, "shifts": [{"from": "the substrate's own line", "eV": {"r²SCAN": -0.17, "RPBE": -0.18, "PBEsol": -0.2}, "initial-state_part_in_r²SCAN_eV": -0.24, "final-state_part_in_r²SCAN_eV": 0.07}], "in_r²SCAN": {"bader_charge_without_and_with_the_hole_e": [-0.12, 0.36], "correction_for_the_hole's_images_already_included_eV": 0.0}}], "agreement_of_the_functionals": {"shifts_whose_sign_they_agree_on": 6, "shifts_whose_sign_they_disagree_on": 0, "other_shifts_within_0.1_eV_of_zero_in_one_or_more": 3, "their_mean_span": "0.15 eV, or 57% of the shifts' mean size"}, "clean_face's_top_atoms'_binding_energies_in_r²SCAN_eV": ["Cu bonded to 9 Cu, 0.0 Å deep: 932.48", "Cu bonded to 12 Cu, 2.0 Å deep: 932.77"], "structure": {"about": "In Å, with z along the outward normal. The atoms with lines are numbered, and the rest of the species and the slab's nearest atoms follow.", "cell_ang": [[13.081, 0.0, 0.0], [-6.541, 11.329, 0.0], [0.0, 0.0, 24.0]], "atoms": ["Zr1 0.00 0.00 0.00", "N2 0.82 -1.94 -0.42", "C3 2.39 2.31 0.43", "N4 -0.16 -0.21 2.07", "N5 1.08 1.75 0.16", "C6 0.30 -3.27 -0.09", "C7 1.35 0.43 3.96", "Cu8 0.54 -1.47 -2.60", "Cu9 0.54 1.10 -2.83", "C 2.64 -2.28 1.33", "C 2.25 -1.87 -0.09", "H 2.05 -1.75 2.07", "H 2.53 -3.36 1.48", "H 3.70 -2.04 1.48", "H 2.83 -2.49 -0.80", "H 2.59 -0.84 -0.28", "H -0.72 -3.39 -0.46", "H 0.91 -4.05 -0.58", "H 0.32 -3.47 0.98", "C 0.16 0.78 3.08", "C -0.72 -1.40 2.68", "H 2.26 0.33 3.36", "H 1.20 -0.50 4.51", "H 1.52 1.23 4.69", "H -0.72 0.94 3.72", "H 0.37 1.73 2.58", "H 0.00 -1.93 3.32", "H -1.06 -2.12 1.93", "H -1.59 -1.15 3.31", "C 3.52 1.32 0.57", "C 0.09 2.81 0.22", "H 3.74 0.82 -0.37", "H 3.31 0.57 1.34", "H 4.43 1.85 0.86", "H 2.31 2.91 1.35", "H 2.63 3.03 -0.37", "H -0.92 2.43 0.05", "H 0.26 3.57 -0.55", "H 0.09 3.32 1.20", "C -3.20 1.48 1.35", "C -3.03 1.17 -0.14", "N -2.13 0.05 -0.46", "C -2.76 -1.20 0.01", "H -3.84 2.35 1.45", "H -2.25 1.69 1.83", "H -3.68 0.66 1.89", "H -2.68 2.06 -0.66", "H -4.03 0.95 -0.57", "H -3.72 -1.36 -0.51", "H -2.96 -1.18 1.08", "H -2.14 -2.06 -0.22", "Cu 2.73 -2.72 -2.94", "Cu -1.70 -0.13 -2.57", "Cu 9.18 1.09 -2.94", "Cu 0.51 3.62 -2.91", "Cu 0.52 -4.00 -2.94", "Cu 9.20 -1.44 -2.92", "Cu -0.23 -0.20 -4.77", "Cu 2.70 -0.16 -2.92", "Cu -1.66 2.37 -2.93", "Cu 2.70 2.36 -2.91", "Cu 1.95 1.08 -4.93", "Cu -0.21 2.33 -4.93", "Cu -1.68 -2.70 -2.92", "Cu 1.94 -1.43 -4.89", "Cu -0.20 -2.67 -4.89", "Cu 4.87 1.08 -2.89", "Cu -3.86 3.61 -2.91", "Cu 2.69 4.86 -2.88", "Cu 4.88 -1.44 -2.90", "Cu -3.84 6.10 -2.89", "Cu 4.86 6.11 -2.90", "Cu 7.03 -0.18 -2.89", "Cu 4.88 -3.96 -2.89", "Cu -1.67 4.87 -2.89"]}, "run_times": ["the ground state of a slab in VASP, in PBEsol and then RPBE and then r²SCAN (157 atoms): 12,268 s on 16 vCPUs (AMD EPYC).", "a core hole of a slab in VASP, in PBEsol and then RPBE and then r²SCAN, 9 runs (157 atoms): 4,773 to 8,652 s each on 16 vCPUs (AMD EPYC, Intel Xeon)."]}